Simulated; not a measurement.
{"formula": "NiRh3Ir3", "space_group": "P6_3/m", "property": "orbital make-up of the electronic states", "method": {"name": "r²SCAN, with Löwdin's projections of the states", "program": "our DFT code", "known_error": "In our tests on 61 crystals, our DFT code and VASP agreed within 0.05 eV on a centre and 1 point on a share nine times in ten, but another choice of orbitals often changes a share by 10 to 60% of itself, and typically moves a centre by 0.1 eV, or by 0.3 for an early metal's d and 0.7 for a metal's p."}, "notes": ["Our DFT code projects the states on free atoms' orbitals, made orthogonal by Löwdin's method, and our own script averages over energy, so counts and shares are approximate.", "A shell's centre is the mean energy of the middle 80% of its filled states, over all its element's atoms, and its marks are the means around their 10% and 90% points. Its count includes its share of the bonds, so a formally empty shell has one too.", "Energies are from the Fermi level, and states are counted down to −12 eV. A shell may have gaps between its marks, so its centre is a mean and needn't be a level. Weight in a distant band can pull a mark far out, and the centre too.", "Densities of states are of both spins, and are converged to about 5%, except beside narrow peaks and in dips. Those at the Fermi level are averaged over about 0.1 eV, so beside a steep edge they take in its tail.", "The rest of the states lies in shells that aren't named, such as most elements' outer s, or in no orbital, as between the atoms. Most metals' empty p shells aren't projected on, so their neighbours' counts and shares take in part of that weight.", "These states are calculated without spin–orbit coupling, which would split Ir 5d.", "The remaining notes are on the crystal's structure and ground state.", "r²SCAN can give a metal moments that are too large, or that the real one lacks, and can choose the wrong order."], "values": {"filled_shells": {"Ni 3d": {"electrons_per_atom": 8.7, "centre_eV": -2.15, "lower_mark_eV": -4.4, "upper_mark_eV": -0.5}, "Rh 4d": {"electrons_per_atom": 8.2, "centre_eV": -3.34, "lower_mark_eV": -6.0, "upper_mark_eV": -0.7}, "Ir 5d": {"electrons_per_atom": 7.8, "centre_eV": -3.88, "lower_mark_eV": -6.4, "upper_mark_eV": -0.8}}, "states_at_the_fermi_level_per_eV_per_atom": 1.28, "mean_states_per_eV_per_atom_in_ranges_from_the_fermi_level": {"−1.5 to 0 eV": 1.12, "−0.3 to 0 eV": 1.36, "0 to 0.3 eV": 1.37, "0 to 1.5 eV": 1.03}, "shares_at_the_fermi_level_percent": {"Rh 4d": 43, "Ir 5d": 39, "Ni 3d": 15, "the rest": 4}, "states_at_the_fermi_level_per_eV_per_atom_of_its_element": {"Ni 3d": 1.32, "Rh 4d": 1.27, "Ir 5d": 1.15}}, "structure": {"cell": {"a": 7.107, "c": 4.347}, "sites": [["Ni", "2c", "1/3", "2/3", 0.25], ["Rh", "6h", 0.0522, 0.2415, 0.25], ["Ir", "6h", 0.483, 0.3858, 0.25]], "relaxed_in": "r²SCAN", "starting_structure": "a calculated one from the Alexandria database"}, "ground_state": {"method": "r²SCAN", "program": "our DFT code", "energy_above_hull_meV_per_atom": 78, "magnetic_order": "ferromagnetic"}, "notes_on_the_results": {"notes": ["Within 1.5 eV of the Fermi level the density of states, per eV and atom and averaged over about 0.1 eV, is highest (1.54) at +0.60 eV. Within 1.5 eV of the Fermi level it is lowest (0.23) at +1.40 eV."]}, "run_times": {"this_property": ["Our DFT code, r²SCAN single point with density of states (14 atoms, 288 k-points, 1,815-point k-mesh for the density of states, spin-polarised): 1.8 min on 16 vCPUs (Intel Xeon)."]}}